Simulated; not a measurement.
{"formula": "TiNbC2", "space_group": "P4/mmm", "property": "plasma frequency and Fermi velocity", "method": {"name": "r²SCAN", "program": "The DFT code and BoltzTraP2 26.3.1", "known_error": "In our tests on 28 metals, its plasma frequencies missed the measured ones by 13% in the median and were mostly too high, most of all in the magnets Fe and FeSn, at 1.7 and 2.6 times the measured."}, "notes": ["BoltzTraP2 interpolated the bands from 396 irreducible k-points. The sums over the Fermi surface are at 300 K, without spin–orbit coupling. The plasma frequency is Drude's, unscreened. All electrons are taken to have one mean free path λ, which isn't calculated. Correlations that make electrons heavier are left out."], "caution": "The crystal's structure or ground state is in some doubt; see the notes after the results.", "values": {"plasma_frequency_eV": 6.01, "rms_fermi_velocity_1e5_m_per_s": 7.06, "resistivity_times_mean_free_path_1e-16_ohm_m2": 9.8, "lowest_plasma_frequency_eV": 5.93, "highest_plasma_frequency_eV": 6.17, "resistivity_times_mean_free_path_along_best_axis_1e-16_ohm_m2": 9.53, "resistivity_times_mean_free_path_along_worst_axis_1e-16_ohm_m2": 9.94}, "structure": {"cell": {"a": 3.123, "c": 4.401}, "sites": [["Ti", "1a", 0, 0, 0], ["Nb", "1d", 0.5, 0.5, 0.5], ["C", "1b", 0, 0, 0.5], ["C", "1c", 0.5, 0.5, 0]], "relaxed_in": "r²SCAN", "starting_structure": "a calculated one from the Open Quantum Materials Database"}, "ground_state": {"method": "r²SCAN", "program": "dft", "energy_above_hull_meV_per_atom": 7, "magnetic_order": "none"}, "notes_on_the_results": {"notes": ["The plasma frequency is 5.93 eV in the ab plane and 6.17 along c, with a root mean square of 6.01. On their own k-mesh, these sums have 0.30 states per eV and atom at the Fermi level.", "The resistivity times λ is 9.94 × 10⁻¹⁶ Ω m² in the ab plane and 9.53 along c, with a harmonic mean of 9.80.", "The remaining notes are on the crystal's structure and ground state.", "The crystal lies 7 meV per atom above another structure of this formula, one from our own calculations in space group I4_1/amd."]}, "run_times": {"this_property": ["r²SCAN single point with band energies, 3 runs (4 atoms, 972 k-points): from 6 s (bands at 168 k-points) to 10 s (bands at 320 k-points) on 4 vCPUs (AMD EPYC), summing to 23 s.", "BoltzTraP2, band interpolation and Boltzmann transport, 2 runs (4 atoms, 6 bands): 17 s (168 irreducible k-points) and 18 s (396 irreducible k-points) on 4 vCPUs (AMD EPYC).", "Together these used 3.9 vCPU-minutes."]}}